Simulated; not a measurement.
{"formula": "Li16Ta2ON8", "space_group": "R-3", "property": "refractive index and optical absorption", "method": {"name": "r²SCAN by independent particles, moved to HSE06's gap, without excitons, local fields, phonons or spin–orbit coupling", "program": "dft", "known_error": "In our tests on 54 crystals with direct gaps over 1.2 eV, it missed the refractive index measured below the gap by 3% on average, while Abbe numbers were about a quarter too high, and absorption near the edge was often only half the measured."}, "notes": ["The onsets share the error of HSE06's gap. In our tests on 35 oxides of early transition metals to which it gave over 4 eV, HSE06's gap was always wider than the measured one, mostly an edge of absorption, by 1.0 eV on average.", "Coordinates of k are in the reciprocal axes of the conventional cell.", "The remaining notes are on the crystal's structure and ground state.", "The gap in r²SCAN is typically 20 to 30% too narrow, by our tests."], "values": {"refractive_index_at_long_wavelengths": 2.1, "electronic_permittivity": 4.39, "refractive_index_at_589_nm": 2.16, "refractive_index_at_589_nm_by_polarisation": {"across c": 2.17, "along c": 2.15}, "birefringence_at_long_wavelengths": 0.013, "birefringence_at_589_nm": 0.017, "abbe_number": 23, "onset_of_direct_absorption_at_1_per_μm_eV": 4.64, "onset_above_band_gap_eV": 0.13, "onset_of_direct_absorption_at_10_per_μm_eV": 4.92, "direct_absorption_at_589_nm_per_μm": 0, "efficiency_of_an_ideal_solar_cell_0.5_μm_thick_by_direct_absorption_percent": 0.0}, "structure": {"cell": {"a": 5.939, "c": 25.298}, "sites": [["Li", "6c", 0, 0, 0.0775], ["Li", "6c", 0, 0, 0.4174], ["Li", "18f", 0.0076, 0.3676, 0.3097], ["Li", "18f", 0.0239, 0.3898, 0.8085], ["Ta", "6c", 0, 0, 0.2494], ["O", "3a", 0, 0, 0], ["N", "6c", 0, 0, 0.3265], ["N", "18f", 0.0011, 0.3119, 0.2246]], "relaxed_in": "r²SCAN", "starting_structure": "a calculated one from the Materials Project"}, "ground_state": {"method": "r²SCAN", "program": "dft", "energy_above_hull_meV_per_atom": 0, "magnetic_order": "none"}, "notes_on_the_results": {"notes": ["Every transition is moved up by 0.56 eV, which makes the least direct gap 4.60 eV, as in HSE06. The band gap in HSE06 is 4.50 eV, and without phonons nothing is absorbed between the two.", "The transition across r²SCAN's least direct gap, at a point near k = (0, 0.48, 1.16), is weak: its Kane energy 2|p|²/m is 0.28 eV, as a mean over polarisations (0.40 across c and 0.04 along c). That is summed over the 2 transitions within about 0.03 eV of the lowest. The first transition at that point whose mean Kane energy is 1 eV or more lies 0.55 eV higher.", "Some polarisation reaches 1 per μm at 4.63 eV, and at 4.75 eV all of them do, a spread of 0.12 eV. By axis, it is first reached at 4.63 eV across c and 4.75 eV along c.", "Up to 12 eV, the mean ε₂, smoothed, has peaks of 8.1 at 7.3 eV and 3.6 at 10.2 eV."]}, "run_times": {"this_property": ["HSE06 single point with band energies (27 atoms, 25 k-points, bands at 5 k-points): 19 s on 16 vCPUs (AMD EPYC).", "r²SCAN single point with independent-particle optics, 2 runs (27 atoms, 81 k-points): 18 s (1 k-point for the optics, 51 empty bands) and 5.1 min (74 empty bands) on 4 vCPUs (AMD EPYC).", "Together these used 27 vCPU-minutes."]}}